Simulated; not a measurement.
{"formula": "La5Ag3", "space_group": "P6_3/mcm", "property": "optical response and colour of a metal", "method": {"name": "r²SCAN", "program": "dft", "known_error": "In our tests on 21 metals, its reflectance near 633 nm missed the measured one by 4 percentage points in the median, but by 19 to 28 in copper, TiN and AuAl₂, and in an earlier test by 38 in VN."}, "notes": ["The spectrum is that of independent particles, without local fields or spin–orbit coupling. The free electrons' damping isn't calculated, but taken as 0.1 eV. The transitions between bands are smeared by 0.1 eV, and their lifetimes, which would smooth peaks and dips, are left out.", "A reflectance is a flat surface's at normal incidence, and the colour is that of its mirror reflection in daylight. They and ε are means over polarisations. The film is free-standing and has that mean ε, and the sunlight is AM1.5G. The sphere is far smaller than the wavelength, and a value for a range is a mean over photon energy.", "r²SCAN puts the filled d bands of Ag too high, so any transitions from them begin too low, in a true metal by some tenths of an eV. r²SCAN misplaces the f levels of La, so the transitions from or to them are unreliable.", "The lowest plasmon is taken as the first energy at which ε₁ rises through zero with an ε₂ under 2, or under 5 if that zero is sharp. The strongest peak of energy loss can lie far higher. Over 8 eV ε₁ often grazes zero, so the plasmon can be many eV wide, and another zero could have counted. Its energy hasn't been tested against measurement."], "caution": "The crystal's structure or ground state is in some doubt; see the notes after the results.", "values": {"unscreened_plasma_energy_of_free_electrons_eV": 2.2, "least_unscreened_plasma_energy_over_polarisations_eV": 1.68, "polarisation_of_plasmon_and_onset": "along c", "lowest_plasmon_eV": 10.48, "interband_onset_eV": null, "reflectance_percent": {"450 nm": 57, "550 nm": 67, "633 nm": 68, "650 nm": 68}, "permittivity_at_633_nm": {"ε1": -12, "ε2": 16}, "interband_ε2": {"0.5 eV": 98, "0.75 eV": 64, "1 eV": 44, "1.25 eV": 35, "1.5 eV": 28, "2 eV": 15, "3 eV": 6.3, "5 eV": 3.2}, "plasmonic_quality_−ε1/ε2_at_633_nm": 0.76, "colour_CIELAB": {"L*": 85, "a*": 0, "b*": 8, "C*": 8}, "sunlight_absorbed_by_an_opaque_piece_percent": 33, "daylight_through_a_10_nm_film_percent": 33, "width_of_hyperbolic_range_eV": 0.0, "absorption_of_a_small_sphere_in_water_um2_per_um3": {"400 to 700 nm": 27, "700 to 1350 nm": 4.2}, "mean_interband_ε2_from_800_to_2500_nm": 49}, "structure": {"cell": {"a": 9.048, "c": 6.976}, "sites": [["La", "4d", "1/3", "2/3", 0], ["La", "6g", 0.2381, 0, 0.25], ["Ag", "6g", 0.5983, 0, 0.25]], "relaxed_in": "r²SCAN", "starting_structure": "a calculated one from the Alexandria database"}, "ground_state": {"method": "r²SCAN", "program": "dft", "energy_above_hull_meV_per_atom": 45, "magnetic_order": "none"}, "notes_on_the_results": {"notes": ["The free electrons' plasma energy is 2.20 eV (1.7 across c and 3.0 along c). The plasmon is given for light polarised along c, where the crystal conducts best. With the transitions between bands, the lowest plasmon lies at 10.48 eV, where that polarisation's ε₁ rises through zero and ε₂, with the free electrons' part, is 0.76.", "Up to 8 eV, the mean ε₂ of the transitions between bands has a local peak of 5.2 at 5.6 eV. For light polarised along c, the ε₂ of the transitions between bands is already over 1 at 0.3 eV, the lowest energy that is looked at, so no onset is given. A clear window, in which it stays under 1 just above the plasmon, is looked for only where the plasmon lies under 5 eV.", "Between 0.5 and 5 eV, a small sphere of it in water absorbs with its most prominent peak at 4.65 eV, where its cross-section for each volume is 113 μm² per μm³ and ε is −2.1 + 3.9i. The sphere's plasmon needs ε₁ near −3.5 and a small ε₂.", "From 5.03 eV to 5.49 eV, ε₁ is negative for one polarisation and positive for another, and that is the widest of several such stretches. But to count as hyperbolic it has to be larger in size than ε₂ in both, and no such range is 0.05 eV wide. Within that stretch it comes nearest at 5.16 eV, where ε is 0.47 + 4.1i across c and −0.59 + 3.4i along c.", "The remaining notes are on the crystal's structure and ground state.", "Another structure of this formula, one from Alexandria in space group P4/mmm, lies 39 meV per atom below the crystal."]}, "run_times": {"this_property": ["r²SCAN single point with independent-particle optics (16 atoms, 175 k-points, 366 bands, k·p interpolation between the k-points): 6.2 min on 4 vCPUs (Intel Xeon)."]}}